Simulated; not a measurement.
{"formula": "AgScTe2", "space_group": "R3m", "property": "Bader charges", "method": {"name": "r²SCAN+rVV10, with Bader's analysis of the density", "program": "our DFT code", "known_error": "In our tests on over 100 crystals, our DFT code's and VASP's mean charges of an element differed by 0.01 e in the median, and by about 0.3 e at most, in perchlorates, where our DFT code's match a calculation with all the electrons."}, "notes": ["Sites are numbered by element in the order of the structure's list, and are given only where an element's atoms differ by 0.05 e or more.", "A Bader charge is not an oxidation state: in a salt it's usually smaller, and in an alloy it also counts how the atoms share the space.", "Our own script averages the atoms' charges, and gives any maximum of the density on a bond between two like atoms of a non-metal or metalloid to those atoms.", "The values leave out spin–orbit coupling.", "The remaining notes are on the crystal's structure and ground state.", "r²SCAN+rVV10 puts Cu's and Ag's filled d levels too high, so such a compound's gap is typically 0.6 to 1.1 eV too narrow, and can close.", "With spin–orbit coupling a gap in r²SCAN+rVV10 is usually too narrow, so it needn't be nearer the real one than the gap without."], "caution": "The crystal's structure or ground state is in some doubt; see the notes after the results.", "structure": {"cell": {"a": 4.229, "c": 22.278}, "sites": [["Ag", "3a", 0, 0, 0], ["Sc", "3a", 0, 0, 0.1425], ["Te", "3a", 0, 0, 0.3983], ["Te", "3a", 0, 0, 0.879]], "relaxed_in": "r²SCAN+rVV10", "starting_structure": "a calculated one from the Open Quantum Materials Database"}, "values": {"mean_charges_e": {"Ag": 0.17, "Sc": 1.69, "Te": -0.93}, "charges_of_unlike_sites_e": {"Te1": -0.88, "Te2": -0.98}, "mean_basin_volumes_Å3": {"Ag": 24.7, "Sc": 11.8, "Te": 39.2}}, "ground_state": {"method": "r²SCAN+rVV10", "program": "our DFT code", "energy_above_hull_meV_per_atom": 21, "magnetic_order": "none"}, "notes_on_the_results": {"notes": ["The remaining notes are on the crystal's structure and ground state.", "Another structure of this formula, one built by analogy with a form of AgScSe₂, in space group P-3m1, lies 17 meV per atom below the crystal."]}, "run_times": {"this_property": ["Our DFT code, r²SCAN+rVV10 single point with Bader charges (4 atoms, 392 k-points): 13 s on 4 vCPUs (AMD EPYC)."]}}